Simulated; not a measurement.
{"formula": "Sc2CrF8", "space_group": "C2/m", "property": "relaxed structure and formation energy", "method": {"name": "r²SCAN+U (U = 1 eV on Cr)", "program": "our DFT code", "known_error": "On oxides and halides with a U in our tests, it missed measured formation enthalpies by 0.03 eV per atom and volumes by 1% on average. Its competing phases and elements may have used any of our builds. Put on one zero, their energies agreed within 0.13 meV per atom in nine of ten, but about one magnetic run in fifty ended in another state."}, "notes": ["A learned potential took the relaxation's first steps, and DFT finished it. No distortion of lower symmetry was looked for, except any that an order of spins or orbitals brings, so the crystal may be unstable against one.", "The hull is built from a list of measured and predicted phases of these elements, in the same method. Most of those were relaxed by a learned potential and then loosely by DFT, which in a few left the potential's cell as it was.", "The energies of the metals with a U, and of O₂, F₂ and Cl₂, each have a shift that is fitted to measured formation enthalpies.", "In our tests on fluorides of Cr and Co, the method favoured the metal's higher valence by about 0.2 eV per metal atom, which bears on the energy above the hull.", "A label such as F1 counts that element's sites, in the structure's order.", "The formation energy is relative to hcp Sc (ferromagnetic in r²SCAN, unlike the real metal; the moments lower that metal by about 40 meV per Sc atom), Cr's fitted energy and F₂'s fitted energy.", "Our list of phases has no other structure of this formula, so none was compared.", "In our tests on five chlorides and bromides, the gap in r²SCAN with a U was up to 1.5 eV too narrow. We have tested no fluoride, whose gap may be several eV too narrow.", "r²SCAN+U can choose the wrong magnetic order, or give one to a crystal that really has none."], "caution": "Some of these results are doubtful; see the notes after them.", "values": {"formation_energy_eV_per_atom": -3.81, "energy_above_hull_meV_per_atom": 37, "band_gap_eV": 1.9, "gap_is_direct": false, "least_direct_gap_eV": 2.1, "density_g_per_cm3": 3.49, "volume_Å3_per_atom": 12.72, "magnetic_order": "ferromagnetic", "kind_of_order_is_decided_in_this_method": false, "net_moment_μB_per_formula_unit": 4.0, "dimensions_of_bonding": 3, "is_polar": false, "nearest_neighbours_Å": {"Cr–F": 1.93, "Sc–F": 1.98}, "neighbours": {"Sc": "7 F at 1.98 to 2.14 Å", "Cr": "6 F (2 at 1.93 and 4 at 2.20 Å, the nearest two 180° apart) [CrF₆ octahedron, uneven bonds, angles 69 to 111°]", "F1": "1 Cr at 1.93 Å and 1 Sc at 1.98 Å (Cr–F–Sc 173°)", "F2": "2 Sc at 2.06 Å (107° apart)", "F3": "2 Sc at 2.09 and 2.14 Å and 1 Cr at 2.20 Å"}, "shortest_distances_of_other_pairs_Å": {"Sc–Sc": 3.31, "Sc–Cr": 3.53}, "lowest_mixture_of_other_formulas": [{"formula": "ScF3", "space_group": "Pm-3m", "share_of_atoms": 0.485, "formation_energy_eV_per_atom": -4.272, "structure_is_from": "the Materials Project"}, {"formula": "ScCrF6", "space_group": "R-3", "share_of_atoms": 0.485, "formation_energy_eV_per_atom": -3.661, "structure_is_from": "our own calculations"}, {"formula": "Cr", "share_of_atoms": 0.03}], "energy_above_that_mixture_meV_per_atom": 37}, "structure": {"cell": {"a": 8.572, "b": 6.481, "c": 5.165, "beta": 102.71}, "sites": [["Sc", "4i", 0.3191, 0, 0.5637], ["Cr", "2a", 0, 0, 0], ["F", "4i", 0.1684, 0, 0.8057], ["F", "4i", 0.4399, 0, 0.2612], ["F", "8j", 0.1478, 0.1926, 0.3108]], "relaxed_in": "r²SCAN+U (U = 1 eV on Cr)", "before_relaxation": {"source": "a calculated one from the Alexandria database", "space_group": "C2/m", "cell": {"a": 8.652, "b": 6.577, "c": 5.26, "beta": 102.72}, "sites": [["Sc", "4i", 0.3187, 0, 0.5631], ["Cr", "2a", 0, 0, 0], ["F", "4i", 0.172, 0, 0.8079], ["F", "4i", 0.4409, 0, 0.264], ["F", "8j", 0.1476, 0.1925, 0.3126]]}}, "repeats": [{"of": "relaxation and ground state", "report": ["VASP relaxed Sc₂CrF₈ again in r²SCAN+U, from our DFT code's structure and magnetic order, with VASP's own PAW files. Our DFT code's values are in brackets.", "It has space group C2/m, with a = 8.571 Å (8.572 Å), b = 6.481 Å (6.481 Å), c = 5.157 Å (5.165 Å), β = 102.78° (102.71°), and no atom shifted by more than 0.010 Å within the cell.", "Formation energy: −3.795 eV per atom (−3.810).", "Volume: 12.70 Å³ per atom (12.72).", "Gap: 1.87 eV (1.90).", "Net moment: 4.00 μB per formula unit (4.00).", "Largest site moment: 3.09 μB (3.08).", "VASP's U acts within its atomic spheres, on other orbitals than our DFT code's, so the codes differ more than they would without a U. VASP's fitted energies for Cr and F were matched to our DFT code's results, so the formation energies agree partly by construction.", "The repeat ended in the magnetic order that it was started in.", "VASP can't search for the lowest filling of the d orbitals, so it was started from the one that our DFT code found, and kept that. Started from free atoms instead, it finds the same filling."], "run_times": {"this_calculation": ["The learned potential PET-OMat, finite-difference Hessian to precondition DFT's relaxation (11 atoms): 11 s on 4 vCPUs (AMD EPYC)."]}}], "notes_on_the_results": {"notes": ["Another state ties with parallel spins, which are shown by convention.", "The lowest orders that were compared lie within 1 meV per magnetic atom of each other, so in this method the crystal would order only below about 10 K, if at all, unless other pairs of spins couple more strongly.", "Through its 7 F, Sc shares edges with 3 Sc and 1 Cr, and corners with 3 Cr. Through its 6 F, Cr shares edges with 2 Sc, and corners with 6 Sc.", "The lowest calculated mixture of competing phases rests on the fitted energy of Cr, with which that metal's compounds are usually off by 0.1 eV for each of its atoms, and seldom by over 0.3. Alloys and other metal-rich compounds of Cr are left out in r²SCAN+U, and one of them might lower the mixture.", "The magnetic order is undecided, since the lowest states are too close to rank with confidence.", "The gap depends on the order: in r²SCAN+U and on the same k-points, another state, with opposed spins and no net moment, has a gap that is 0.26 eV wider.", "Occupations of the d shells' natural orbitals, out of 1 for each spin, with U = 1 eV on Cr: Cr, majority 0.98 × 3, 0.97, 0.16 and minority 0.12, 0.06, 0.05, 0.04, 0.02.", "The electrons with a U may settle in several states, and this is the lowest that a search found in this cell.", "The band gap is indirect, from the zone-boundary point k = (1, 0, 0) to Γ. Both edges of the gap belong to the majority spin. The least direct gap within one spin lies at Γ. Here k is in the reciprocal axes of the conventional cell."]}, "run_times": {"relaxation_and_ground_state": ["The learned potential PET-OMat, first guess at the structure, which DFT may not use (11 atoms): 11 s on 4 vCPUs (AMD EPYC).", "Our DFT code, r²SCAN+U single point, 11 runs (spin-polarised): from 7 s (11 atoms, 75 k-points, light settings) to 15 s (22 atoms, 36 k-points, light settings) on 4 vCPUs (AMD EPYC), summing to 1.9 min.", "Our DFT code, r²SCAN+U single point, 5 runs (spin-polarised): from 9 s (22 atoms, 40 k-points, light settings) to 20 s (22 atoms, 160 k-points) on 16 vCPUs (AMD EPYC), summing to 61 s.", "Our DFT code, r²SCAN+U search for the lowest filling of the orbitals, 2 runs (11 atoms, 18 k-points, spin-polarised, light settings): 7 to 8 s each on 4 vCPUs (AMD EPYC).", "Our DFT code, r²SCAN+U relaxation (11 atoms, 75 k-points, spin-polarised, 6 steps): 18 s on 16 vCPUs (AMD EPYC).", "Our DFT code, r²SCAN+U single point with band energies, 3 runs (11 atoms, 320 k-points, spin-polarised): from 11 s (bands at 15 k-points) to 15 s (bands at 116 k-points) on 16 vCPUs (AMD EPYC), summing to 39 s.", "Together these used 41 vCPU-minutes."]}}